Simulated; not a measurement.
{"material": "amorphous SiO₂/largely crystalline HfO₂ with an oxide layer of 50% Cs and 50% Tl", "family": "dipole layers between amorphous silica and largely crystalline hafnia", "design": {"dopant": "Tl", "codopant": "Cs", "share": 50}, "added_cations_1e14_per_cm2": {"Cs": 3.63, "Tl": 3.63}, "method": "Learned potentials made this structure. NEP89 quenched the two films, and PET-MAD relaxed them, and then, with every mass set to 25 u, melted the middle of the stack at 5000 K, held it at 3200 K for 4.5 ps, cooled it to 1400 K in 9 ps and then to 100 K, and relaxed it. r²SCAN at 500 eV (PAW, Γ point, dipole correction) then relaxed it for up to 12 steps, towards 0.12 eV/Å. Atoms tagged 0 stayed where the potentials put them, and those tagged 2 moved as one body. The undoped stacks' and crystalline oxides' values were calculated beforehand in the DFT code, with the same PAW files. A threshold shift is the vacuum step of a blank, which is the same stack with a layer of HfO₂, less this stack's.", "check_against_measurements": "This method missed its check: for six elements, differences between mean shifts were 0.32 V off, where 0.25 was allowed and predicting no change gives 0.44. That supports a large change's direction, and not its size. The other quantities are unchecked. No measured shift was compared for Cs. No measured shift was compared for Tl.", "limits": "There is no silicon channel, gate metal or fixed charge, and the layer was put at the interface by hand. The potentials have no explicit long-range electrostatics. PET-MAD's energies favour large dipoles more than r²SCAN's do, so it probably exaggerates differences between layers. The slab's free faces can set its gap. The melt's height is fixed by an assumed volume for each oxide, which the added thickness mostly repeats.", "note": "This is one small glass. Its step scatters from glass to glass by 0.6 to 1.2 V, depending on the layer, so only the mean of many is a prediction. A state's shares are as the DFT code divides it among the atoms, and another division would give other shares.", "zero_of_the_shifts": "The blank only adds HfO₂ to HfO₂, which should shift nothing, yet its vacuum step lies 0.26 ± 0.05 V from that of the stack with no layer, for an unknown cause. So the zero of these shifts is unsure by about that much, and those from the blank were mostly more negative than the measured ones.", "threshold_shift_of_all_cells_V": {"mean": -1.722, "standard_error": 0.103, "cells": 122, "mean_from_the_stack_with_no_layer": -1.457}, "r2SCAN": {"vacuum_step_hafnia_less_silica_eV": 0.671, "slab_gap_eV": 3.099, "highest_filled_state_shares": {"O": 0.58, "Si": 0.01, "Hf": 0.03, "Tl": 0.37, "Cs": 0.01}, "lowest_empty_state_shares": {"O": 0.59, "Si": 0.4, "Hf": 0.0, "Tl": 0.01, "Cs": 0.0}, "threshold_shift_V": -2.29, "largest_force_left_eV_per_angstrom": 0.058, "dopants": {"Cs": {"effective_coordination_number": 6.67, "oxygen_bond_angstrom": 3.057, "share_of_its_oxygens_on_Si": 0.62, "share_of_its_oxygens_on_Hf": 0.42}, "Tl": {"effective_coordination_number": 2.57, "oxygen_bond_angstrom": 2.472, "share_of_its_oxygens_on_Si": 0.22, "share_of_its_oxygens_on_Hf": 0.78}}, "Si_O_Si_bridges": 47, "oxygens_on_one_Si": 3, "O_O_bonds": 0}, "structure_from_the_learned_potentials": {"cell_angstrom": [10.5, 10.5, 30.0], "elements": "O O O O O O Si Si O Si Si O Si Si O O O Si O O O O O Si O Si O O O O O O Si O O Si Si Si O Si O O O O Si O O O Si O O Si Si Si O Si O O O Si O Si O O O Si O O O Si O O O Hf O Hf O O Hf O O O O O Hf Hf O O O O O O Hf O Hf O O O O Hf O O O O O O Hf Hf Hf Hf O O Hf O O O Hf Hf O O O Hf O O O Hf Hf Hf O Hf O O O Hf Hf O O Hf O O O O O Hf Tl O O Tl Tl O Cs Tl Cs O Cs Cs", "tags": "010010110101110000001111100001100101110110010101000011100010001111111111211221122212122212112112111122211112121122222122212122222121121112112111111111111111", "positions_angstrom": [[6.141, 8.973, 7.462], [8.004, 3.39, 10.851], [9.391, 1.949, 9.222], [10.166, 5.298, 6.416], [0.619, 7.724, 10.074], [6.963, 2.756, 8.575], [8.37, 3.198, 9.302], [0.742, 9.654, 13.518], [1.742, 6.793, 5.644], [4.577, 8.593, 10.579], [8.683, 5.002, 7.022], [8.938, 0.652, 11.222], [8.625, 3.413, 12.35], [3.812, 9.638, 13.389], [5.403, 3.307, 6.617], [3.148, 7.397, 7.821], [1.824, 9.548, 8.145], [3.17, 6.574, 6.416], [3.683, 3.306, 8.595], [4.172, 9.455, 9.212], [8.644, 8.565, 11.013], [8.118, 2.105, 13.177], [9.354, 6.253, 11.52], [3.2, 3.436, 10.172], [4.474, 7.0, 10.341], [0.199, 6.823, 6.167], [8.494, 9.266, 6.738], [4.538, 7.1, 5.688], [6.724, 8.22, 5.167], [3.093, 1.909, 10.775], [2.038, 2.759, 12.949], [7.877, 6.436, 6.801], [0.592, 8.653, 8.732], [1.821, 4.129, 10.681], [10.077, 9.801, 9.216], [9.066, 0.42, 9.653], [10.047, 7.734, 11.3], [7.348, 8.725, 11.989], [7.638, 0.006, 8.977], [7.798, 6.006, 11.972], [6.112, 8.969, 10.981], [3.407, 5.007, 6.668], [8.854, 4.558, 8.596], [1.437, 5.333, 13.131], [5.357, 8.448, 6.105], [10.201, 3.502, 12.243], [4.016, 9.436, 6.447], [3.818, 0.779, 13.075], [8.147, 7.855, 5.956], [7.968, 3.675, 6.337], [6.979, 1.038, 6.629], [7.304, 10.127, 7.45], [2.522, 1.375, 12.26], [5.263, 5.615, 10.112], [7.554, 9.979, 13.006], [4.506, 4.257, 7.584], [0.11, 7.644, 7.568], [5.345, 5.358, 8.497], [7.251, 7.307, 12.796], [3.329, 9.028, 7.896], [9.567, 7.525, 5.188], [6.842, 2.643, 6.965], [7.896, 4.73, 12.988], [10.009, 0.361, 13.648], [3.714, 8.982, 11.872], [8.713, 0.618, 12.805], [4.456, 4.348, 10.78], [2.37, 9.345, 14.134], [6.745, 5.755, 10.759], [1.252, 4.046, 12.262], [0.231, 8.392, 12.575], [1.446, 0.188, 12.252], [10.391, 3.591, 24.831], [3.402, 9.557, 19.266], [6.621, 9.174, 17.393], [10.389, 10.282, 23.306], [5.139, 9.163, 23.018], [6.876, 5.213, 21.215], [5.342, 6.44, 20.586], [5.139, 6.441, 22.819], [5.14, 3.912, 23.009], [6.887, 3.592, 24.828], [10.157, 2.4, 20.284], [8.639, 9.167, 23.013], [5.184, 1.61, 20.584], [6.889, 5.03, 23.299], [10.392, 6.398, 24.771], [10.387, 1.148, 24.783], [1.589, 0.176, 19.121], [1.638, 9.162, 23.014], [10.433, 5.117, 21.199], [4.844, 5.438, 19.019], [1.638, 7.689, 24.403], [3.382, 2.735, 21.13], [3.408, 4.062, 19.578], [8.64, 3.917, 23.017], [10.5, 0.024, 21.214], [4.724, 2.737, 18.971], [1.88, 2.784, 19.047], [1.737, 8.522, 16.23], [5.147, 1.191, 22.822], [8.639, 6.444, 22.816], [3.386, 8.838, 24.833], [7.074, 2.342, 20.337], [10.116, 7.563, 20.481], [6.851, 10.417, 21.186], [8.574, 1.157, 20.735], [1.639, 2.443, 24.407], [8.628, 6.118, 20.612], [5.138, 7.691, 24.406], [3.343, 0.155, 21.079], [8.956, 5.144, 18.95], [10.391, 5.028, 23.3], [3.39, 6.395, 24.775], [1.644, 6.439, 22.817], [10.387, 8.839, 24.83], [3.389, 10.276, 23.305], [0.108, 9.239, 19.486], [6.888, 6.398, 24.774], [6.89, 8.84, 24.831], [8.64, 1.196, 22.822], [1.661, 1.483, 20.681], [1.641, 3.91, 23.013], [8.687, 10.161, 19.286], [3.39, 3.589, 24.83], [3.39, 5.028, 23.3], [8.638, 7.694, 24.401], [5.141, 2.444, 24.404], [3.392, 1.147, 24.774], [6.694, 9.28, 19.33], [1.635, 1.189, 22.825], [1.641, 5.298, 19.108], [2.127, 6.709, 15.951], [6.889, 10.282, 23.306], [0.056, 3.918, 18.967], [0.322, 8.621, 17.645], [5.004, 9.189, 14.311], [8.64, 2.444, 24.408], [5.156, 0.187, 19.132], [10.276, 3.236, 17.191], [6.894, 1.149, 24.782], [3.311, 9.37, 17.247], [3.377, 5.548, 21.151], [1.456, 6.478, 20.71], [5.107, 0.442, 16.349], [7.216, 7.44, 19.995], [4.84, 8.259, 19.893], [5.55, 7.484, 16.087], [3.308, 5.232, 14.623], [2.022, 8.225, 19.958], [9.901, 5.874, 15.353], [1.729, 2.061, 16.646], [5.831, 1.408, 11.028], [0.238, 9.073, 15.003], [8.866, 0.3, 16.386], [6.81, 3.853, 17.521]]}, "structure_after_r2SCAN": {"cell_angstrom": [10.5, 10.5, 30.0], "elements": "O O O O O O Si Si O Si Si O Si Si O O O Si O O O O O Si O Si O O O O O O Si O O Si Si Si O Si O O O O Si O O O Si O O Si Si Si O Si O O O Si O Si O O O Si O O O Si O O O Hf O Hf O O Hf O O O O O Hf Hf O O O O O O Hf O Hf O O O O Hf O O O O O O Hf Hf Hf Hf O O Hf O O O Hf Hf O O O Hf O O O Hf Hf Hf O Hf O O O Hf Hf O O Hf O O O O O Hf Tl O O Tl Tl O Cs Tl Cs O Cs Cs", "tags": "010010110101110000001111100001100101110110010101000011100010001111111111211221122212122212112112111122211112121122222122212122222121121112112111111111111111", "positions_angstrom": [[6.141, 8.973, 7.462], [8.0, 3.397, 10.854], [9.391, 1.949, 9.222], [10.166, 5.298, 6.416], [0.617, 7.719, 10.063], [6.963, 2.756, 8.575], [8.369, 3.197, 9.311], [0.763, 9.675, 13.511], [1.742, 6.793, 5.644], [4.59, 8.61, 10.588], [8.683, 5.002, 7.022], [8.938, 0.658, 11.223], [8.637, 3.431, 12.352], [3.83, 9.663, 13.374], [5.403, 3.307, 6.617], [3.148, 7.397, 7.821], [1.824, 9.548, 8.145], [3.17, 6.574, 6.416], [3.683, 3.306, 8.595], [4.172, 9.455, 9.212], [8.647, 8.575, 11.016], [8.133, 2.119, 13.175], [9.35, 6.266, 11.506], [3.198, 3.443, 10.172], [4.491, 7.019, 10.332], [0.199, 6.823, 6.167], [8.494, 9.266, 6.738], [4.538, 7.1, 5.688], [6.724, 8.22, 5.167], [3.109, 1.917, 10.769], [2.052, 2.793, 12.925], [7.877, 6.436, 6.801], [0.592, 8.653, 8.732], [1.813, 4.13, 10.652], [10.077, 9.801, 9.216], [9.066, 0.42, 9.661], [10.052, 7.742, 11.303], [7.355, 8.738, 12.0], [7.638, 0.006, 8.977], [7.803, 6.02, 11.978], [6.122, 8.998, 10.987], [3.407, 5.007, 6.668], [8.854, 4.558, 8.596], [1.399, 5.377, 13.077], [5.357, 8.448, 6.105], [10.207, 3.498, 12.2], [4.016, 9.436, 6.447], [3.821, 0.806, 13.068], [8.147, 7.855, 5.956], [7.968, 3.675, 6.337], [6.979, 1.038, 6.629], [7.304, 10.127, 7.45], [2.526, 1.398, 12.256], [5.268, 5.625, 10.117], [7.582, 9.99, 13.013], [4.506, 4.257, 7.584], [0.11, 7.644, 7.568], [5.345, 5.358, 8.497], [7.248, 7.318, 12.794], [3.329, 9.028, 7.896], [9.567, 7.525, 5.188], [6.842, 2.643, 6.965], [7.907, 4.743, 12.99], [10.044, 0.396, 13.627], [3.7, 9.011, 11.849], [8.734, 0.633, 12.809], [4.45, 4.364, 10.773], [2.388, 9.376, 14.111], [6.748, 5.758, 10.762], [1.248, 4.067, 12.241], [0.249, 8.422, 12.552], [1.455, 0.213, 12.227], [10.451, 3.7, 24.797], [3.463, 9.634, 19.257], [6.666, 9.246, 17.373], [10.449, 10.391, 23.272], [5.2, 9.272, 22.985], [6.941, 5.317, 21.178], [5.402, 6.534, 20.562], [5.199, 6.55, 22.785], [5.2, 4.021, 22.975], [6.948, 3.701, 24.795], [10.217, 2.495, 20.279], [8.699, 9.276, 22.979], [5.241, 1.703, 20.552], [6.949, 5.139, 23.266], [10.452, 6.507, 24.737], [10.447, 1.257, 24.749], [1.655, 0.279, 19.075], [1.698, 9.271, 22.98], [10.491, 5.212, 21.153], [4.903, 5.545, 18.986], [1.699, 7.798, 24.369], [3.446, 2.839, 21.103], [3.469, 4.163, 19.548], [8.7, 4.026, 22.983], [10.566, 0.118, 21.173], [4.776, 2.824, 18.939], [1.934, 2.887, 19.028], [1.782, 8.574, 16.215], [5.207, 1.3, 22.788], [8.699, 6.553, 22.783], [3.446, 8.947, 24.799], [7.138, 2.428, 20.29], [10.178, 7.664, 20.453], [6.906, 10.514, 21.144], [8.636, 1.251, 20.707], [1.699, 2.552, 24.374], [8.684, 6.228, 20.581], [5.199, 7.8, 24.372], [3.404, 0.254, 21.039], [9.031, 5.281, 18.903], [10.452, 5.137, 23.266], [3.45, 6.504, 24.741], [1.704, 6.548, 22.783], [10.448, 8.948, 24.796], [3.449, 10.385, 23.271], [0.169, 9.333, 19.468], [6.949, 6.507, 24.74], [6.95, 8.949, 24.798], [8.7, 1.306, 22.788], [1.723, 1.582, 20.658], [1.701, 4.019, 22.979], [8.748, 10.249, 19.257], [3.451, 3.698, 24.796], [3.45, 5.137, 23.266], [8.699, 7.803, 24.368], [5.201, 2.553, 24.37], [3.452, 1.256, 24.74], [6.753, 9.371, 19.321], [1.696, 1.299, 22.791], [1.694, 5.404, 19.075], [2.14, 6.758, 15.909], [6.95, 10.391, 23.273], [0.106, 4.023, 18.979], [0.381, 8.691, 17.624], [5.041, 9.185, 14.242], [8.7, 2.553, 24.374], [5.205, 0.281, 19.083], [10.287, 3.29, 17.226], [6.954, 1.258, 24.748], [3.38, 9.378, 17.223], [3.439, 5.644, 21.115], [1.516, 6.575, 20.684], [5.135, 0.514, 16.391], [7.27, 7.532, 19.942], [4.906, 8.364, 19.895], [5.513, 7.557, 16.184], [3.34, 5.398, 14.477], [2.074, 8.332, 19.955], [9.873, 5.975, 15.52], [1.673, 1.97, 16.75], [5.841, 1.452, 11.11], [0.259, 9.098, 14.989], [8.873, 0.309, 16.358], [6.899, 3.928, 17.537]]}, "run_times": ["melt and quench of 2 cells with the learned potential PET-MAD, 64 runs (156 atoms): 1,880 to 4,487 s each on 4 vCPUs (AMD EPYC, Intel Xeon).", "r²SCAN relaxation, 124 runs (156 atoms): 123 to 1,184 s each on 16 vCPUs (AMD EPYC, Intel Xeon).", "HSE06 single point, 4 runs (156 atoms): 455 to 1,571 s each on 16 vCPUs (AMD EPYC, Intel Xeon)."]}